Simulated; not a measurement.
{"formula": "Zr6C2NSe3", "space_group": "C2/m", "property": "plasma frequency and Fermi velocity", "method": {"name": "r²SCAN", "program": "The DFT code and BoltzTraP2 26.3.1", "known_error": "In our tests on 28 metals, its plasma frequencies missed the measured ones by 13% in the median and were mostly too high, most of all in the magnets Fe and FeSn, at 1.7 and 2.6 times the measured."}, "notes": ["BoltzTraP2 interpolated the bands from 6704 irreducible k-points. The sums over the Fermi surface are at 300 K, without spin–orbit coupling. The plasma frequency is Drude's, unscreened. All electrons are taken to have one mean free path λ, which isn't calculated. Correlations that make electrons heavier are left out."], "values": {"plasma_frequency_eV": 3.4, "rms_fermi_velocity_1e5_m_per_s": 3.45, "resistivity_times_mean_free_path_1e-16_ohm_m2": 16.5, "lowest_plasma_frequency_eV": 1.17, "highest_plasma_frequency_eV": 4.12, "resistivity_times_mean_free_path_along_best_axis_1e-16_ohm_m2": 11.5, "resistivity_times_mean_free_path_along_worst_axis_1e-16_ohm_m2": 95.9}, "structure": {"cell": {"a": 6.051, "b": 10.475, "c": 6.566, "beta": 107.87}, "sites": [["Zr", "4i", 0.2722, 0, 0.8146], ["Zr", "8j", 0.2287, 0.167, 0.1848], ["C", "4g", 0, 0.3335, 0], ["N", "2a", 0, 0, 0], ["Se", "2d", 0, 0.5, 0.5], ["Se", "4h", 0, 0.1677, 0.5]], "relaxed_in": "r²SCAN", "starting_structure": "a calculated one from the Alexandria database"}, "ground_state": {"method": "r²SCAN", "program": "dft", "energy_above_hull_meV_per_atom": 92, "magnetic_order": "none"}, "notes_on_the_results": {"notes": ["The plasma frequency is 4.12 eV along a, 4.05 along b and 1.17 normal to the ab plane, with a root mean square of 3.40. On their own k-mesh, these sums have 0.61 states per eV and atom at the Fermi level.", "The resistivity times λ is 11.5 × 10⁻¹⁶ Ω m² along a, 11.8 along b and 95.9 normal to the ab plane, with a harmonic mean of 16.5."]}, "run_times": {"this_property": ["r²SCAN single point with band energies, 14 runs (12 atoms, 240 k-points): from 16 s (bands at 320 k-points) to 72 s (bands at 1,341 k-points) on 16 vCPUs, summing to 8.5 min.", "BoltzTraP2, band interpolation and Boltzmann transport, 4 runs (12 atoms, 7 bands): from 3 s (129 irreducible k-points) to 25 s (2,410 irreducible k-points) on 4 vCPUs (Intel Xeon), summing to 40 s.", "BoltzTraP2, band interpolation and Boltzmann transport (12 atoms, 7 bands, 6,704 irreducible k-points): 2.0 min on 32 vCPUs (AMD EPYC).", "Together these used 3.4 vCPU-hours."]}}